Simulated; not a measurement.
{"material": "Mg₂Cu on diamond(111)", "family": "contacts to diamond", "design": {"semiconductor": "diamond", "face": "(111)", "contact": "Mg2Cu", "termination": null}, "name": "Mg₂Cu on diamond(111)", "semiconductor": "diamond", "semiconductor_face": "(111)", "contact": "Mg2Cu", "contact_structure": "relaxed from COD 1525235", "contact_space_group": "Fddd", "spin": "none, so any magnetic order is left out", "terminating_element": null, "segregated_element": null, "method": "Periodic cells of alternating semiconductor and contact, each with two interfaces and its own orientation of the contact, which takes the strain. The learned potential PET-MAD chose each cell's endings and arrangement. Our DFT code then relaxed all but the semiconductor's middle in r²SCAN (PAW, 480 eV). A barrier joins r²SCAN's Fermi level to the bulk's HSE06 band edges through the electrostatic potential in that middle, with spin–orbit coupling in the valence edge. It and the interface energy are means of the cell's two interfaces. The interface energy is against the bulk semiconductor and the strained contact, whose strain energy is the learned potential's, at the chemical potentials given, which are in the middle of any range that is left free, and against the pure element for any added atoms. That with no reservoir has each cell at the potentials that favour it least, of those that the two crystals allow. A relaxation has settled once its forces are under 0.12 eV/Å and the next step promises under 0.03 eV, or once they are under 0.35 eV/Å and two steps have gained under 0.03 eV.", "check_against_measurements": {"summary": "This method failed its comparison with measurements on such contacts. Against published hole barriers of 38 contacts on bare or terminated diamond, it was 0.62 eV off (root mean square), and 0.31 eV too high on average. The difference between two contacts or terminations was 0.66 eV off, which ties with the 0.67 eV of predicting none. Compounds and interface energies are unchecked. That comparison came before terminated faces were made to keep their order, and a rerun of most of those cases was no better. The calculated gap is 5.30 eV, against a measured 5.47 (as quoted by Baumann and Nemanich, Journal of Applied Physics 83, 2072, 1998). So these values are this method's, and aren't known to be a real contact's.", "properties": {}}, "notes": ["with one cell, the barrier is that of the arrangement found, and another search could give a different one", "every interface is clean and at 0 K; the search lets the outer 3 to 4 Å of each crystal mix, which for a reactive metal can take up most or all of the contact, as that may be only 11 Å thick", "the search is short and can miss the lowest arrangement, and the barriers have no image lowering or band bending", "the k-mesh is shifted to leave out the zone's centre, so states at a band's very edge aren't sampled; a negative barrier means that the Fermi level lies in the band, and its size is rough", "VASP supplied the band edges' small steps from the k-mesh to the true extrema, and the spin–orbit shift"], "electron_barrier_eV": 4.44, "hole_barrier_eV": 0.86, "hse06_band_gap_eV": 5.3, "interface_energy_J_per_m2": 2.86, "interface_energy_with_no_reservoir_J_per_m2": 2.91, "values_are": "means over the cells", "cells_without_a_result": 0, "barrier_standard_error_eV": 0.14, "barrier_standard_error_is": "from the 0.14 eV by which such a contact's cells usually scatter", "chemical_potentials_against_the_elements_eV": {"C": 0.0, "Mg": -0.07, "Cu": -0.15}, "cells": [{"contact_face": "(001)", "contact_strains_percent": [-2.5, -3.7], "area_angstrom2": 22.0, "formula": "C72Cu8Mg18", "electron_barrier_eV": 4.44, "hole_barrier_eV": 0.86, "interface_energy_J_per_m2": 2.86, "k_mesh": [6, 6, 1], "largest_force_eV_per_angstrom": 0.29, "relaxation_settled": true, "thickest_mixed_layer_angstrom": 0.0, "contact_atoms": 26, "contact_atoms_over_3.6_angstrom_from_the_semiconductors": 20, "structure_from_the_learned_potential": {"lattice_angstrom": [[5.035, 0.0, 0.0], [-2.518, 4.361, 0.0], [-1.266, -2.186, 38.6]], "species": ["Mg", "Cu", "Cu", "Mg", "Mg", "Mg", "C", "C", "C", "C", "C", "C", "C", "C", "C", "C", "C", "C", "C", "C", "C", "C", "C", "C", "C", "C", "C", "C", "C", "C", "C", "C", "C", "C", "C", "C", "C", "C", "C", "C", "C", "C", "C", "C", "C", "C", "C", "C", "C", "C", "C", "C", "C", "C", "C", "C", "C", "C", "C", "C", "C", "C", "C", "C", "C", "C", "C", "C", "C", "C", "C", "C", "C", "C", "C", "C", "C", "C", "Mg", "Mg", "Mg", "Cu", "Cu", "Mg", "Mg", "Mg", "Mg", "Cu", "Cu", "Mg", "Mg", "Mg", "Mg", "Cu", "Cu", "Mg", "Mg", "Mg"], "cartesian_positions_angstrom": [[2.518, 2.916, -13.125], [1.259, 0.738, -12.403], [0.001, 2.914, -12.386], [3.772, 0.73, -11.18], [-1.249, 3.647, -10.184], [1.24, 2.176, -10.165], [3.777, 0.727, -8.492], [2.518, 2.913, -8.477], [1.257, 0.727, -8.467], [-0.004, 2.912, -8.464], [2.525, 1.45, -8.018], [-0.006, 1.451, -8.017], [1.259, 3.642, -8.014], [-1.26, 3.636, -7.975], [2.524, 1.453, -6.413], [-0.0, 1.452, -6.412], [1.261, 3.637, -6.411], [-1.26, 3.633, -6.405], [1.262, 2.18, -5.915], [3.78, 2.178, -5.91], [-0.001, 0.001, -5.906], [2.521, -0.001, -5.908], [1.258, 2.18, -4.366], [5.035, -0.0, -4.364], [-1.257, 2.178, -4.366], [2.521, -0.002, -4.364], [1.259, 0.725, -3.854], [0.002, 2.906, -3.849], [3.78, 0.725, -3.848], [2.518, 2.907, -3.853], [1.259, 0.727, -2.313], [0.0, 2.907, -2.313], [3.777, 0.727, -2.313], [2.518, 2.907, -2.313], [2.518, 1.454, -1.799], [1.259, 3.634, -1.799], [0.0, 1.454, -1.799], [-1.259, 3.634, -1.799], [2.518, 1.454, -0.257], [1.259, 3.634, -0.257], [0.0, 1.454, -0.257], [-1.259, 3.634, -0.257], [-1.259, 2.18, 0.257], [-2.518, 4.361, 0.257], [1.259, 2.18, 0.257], [0.0, 4.361, 0.257], [-1.259, 2.18, 1.799], [-2.518, 4.361, 1.799], [1.259, 2.18, 1.799], [0.0, 4.361, 1.799], [0.0, 2.907, 2.313], [1.259, 0.727, 2.313], [2.518, 2.907, 2.313], [3.777, 0.727, 2.313], [-0.001, 2.909, 3.85], [1.256, 0.724, 3.855], [2.517, 2.91, 3.855], [3.778, 0.724, 3.85], [-1.258, 3.632, 4.366], [-0.001, 1.455, 4.363], [1.257, 3.632, 4.371], [2.518, 1.454, 4.365], [-1.258, 3.632, 5.91], [1.256, 3.634, 5.914], [-0.002, 1.454, 5.905], [2.518, 1.454, 5.916], [-0.003, 0.001, 6.407], [-1.257, 2.181, 6.417], [1.253, 2.181, 6.414], [2.515, -0.002, 6.42], [-0.004, -0.002, 7.974], [-1.257, 2.186, 8.017], [-0.003, 4.35, 8.019], [1.251, 2.186, 8.016], [1.254, 0.724, 8.467], [2.517, 2.91, 8.471], [3.776, 0.725, 8.473], [-0.003, 2.905, 8.498], [2.502, 1.46, 10.166], [-2.509, 4.35, 10.187], [-0.005, 2.903, 11.184], [1.259, 0.722, 12.387], [2.514, 2.901, 12.402], [3.775, 0.724, 13.126], [1.253, 2.17, 14.682], [-1.263, 3.641, 14.686], [3.774, 0.726, 16.168], [-0.003, 2.906, 16.965], [1.256, 0.727, 17.013], [2.515, 2.907, 17.795], [-0.006, 1.461, 19.3], [-0.006, 4.348, 19.302], [2.511, 2.906, 20.809], [3.77, 0.726, 21.588], [-0.007, 2.907, 21.637], [1.252, 0.727, 22.435], [-1.265, 2.174, 23.916], [1.248, 3.644, 23.92]]}, "structure_relaxed_in_r2scan": {"lattice_angstrom": [[5.035, 0.0, 0.0], [-2.518, 4.361, 0.0], [-1.294, -2.201, 38.719]], "species": ["Mg", "Cu", "Cu", "Mg", "Mg", "Mg", "C", "C", "C", "C", "C", "C", "C", "C", "C", "C", "C", "C", "C", "C", "C", "C", "C", "C", "C", "C", "C", "C", "C", "C", "C", "C", "C", "C", "C", "C", "C", "C", "C", "C", "C", "C", "C", "C", "C", "C", "C", "C", "C", "C", "C", "C", "C", "C", "C", "C", "C", "C", "C", "C", "C", "C", "C", "C", "C", "C", "C", "C", "C", "C", "C", "C", "C", "C", "C", "C", "C", "C", "Mg", "Mg", "Mg", "Cu", "Cu", "Mg", "Mg", "Mg", "Mg", "Cu", "Cu", "Mg", "Mg", "Mg", "Mg", "Cu", "Cu", "Mg", "Mg", "Mg"], "cartesian_positions_angstrom": [[2.53, 2.927, -13.18], [1.266, 0.75, -12.448], [0.013, 2.922, -12.41], [3.778, 0.741, -11.162], [-1.257, 3.651, -10.183], [1.25, 2.182, -10.134], [3.78, 0.738, -8.482], [2.518, 2.913, -8.475], [1.262, 0.73, -8.459], [-0.001, 2.918, -8.457], [2.528, 1.456, -8.015], [-0.005, 1.457, -8.014], [1.26, 3.655, -8.018], [-1.263, 3.638, -7.971], [2.523, 1.457, -6.424], [-0.003, 1.457, -6.416], [1.263, 3.645, -6.425], [-1.251, 3.638, -6.409], [1.26, 2.19, -5.927], [3.777, 2.183, -5.915], [0.001, 0.004, -5.916], [2.527, 0.007, -5.915], [1.261, 2.184, -4.371], [5.036, 0.006, -4.369], [-1.255, 2.183, -4.372], [2.52, 0.003, -4.371], [1.261, 0.731, -3.861], [0.003, 2.911, -3.856], [3.777, 0.73, -3.852], [2.52, 2.912, -3.86], [1.259, 0.727, -2.313], [0.0, 2.907, -2.313], [3.777, 0.727, -2.313], [2.518, 2.907, -2.313], [2.518, 1.454, -1.799], [1.259, 3.634, -1.799], [0.0, 1.454, -1.799], [-1.259, 3.634, -1.799], [2.518, 1.454, -0.257], [1.259, 3.634, -0.257], [0.0, 1.454, -0.257], [-1.259, 3.634, -0.257], [-1.259, 2.18, 0.257], [-2.518, 4.361, 0.257], [1.259, 2.18, 0.257], [0.0, 4.361, 0.257], [-1.259, 2.18, 1.799], [-2.518, 4.361, 1.799], [1.259, 2.18, 1.799], [0.0, 4.361, 1.799], [0.0, 2.907, 2.313], [1.259, 0.727, 2.313], [2.518, 2.907, 2.313], [3.777, 0.727, 2.313], [0.002, 2.908, 3.852], [1.265, 0.727, 3.857], [2.522, 2.909, 3.854], [3.782, 0.726, 3.854], [-1.257, 3.636, 4.368], [0.003, 1.455, 4.363], [1.26, 3.634, 4.365], [2.523, 1.456, 4.366], [-1.252, 3.634, 5.912], [1.261, 3.628, 5.911], [0.009, 1.456, 5.908], [2.521, 1.45, 5.922], [0.0, 0.0, 6.399], [-1.251, 2.181, 6.41], [1.26, 2.182, 6.419], [2.522, -0.007, 6.415], [-0.013, -0.001, 7.96], [-1.252, 2.187, 7.998], [-0.004, 4.349, 8.008], [1.248, 2.186, 8.012], [1.249, 0.721, 8.442], [2.518, 2.91, 8.454], [3.77, 0.731, 8.462], [-0.006, 2.908, 8.48], [2.503, 1.464, 10.12], [-2.522, 4.351, 10.168], [-0.007, 2.906, 11.113], [1.263, 0.726, 12.382], [2.516, 2.898, 12.41], [3.778, 0.722, 13.142], [1.25, 2.174, 14.697], [-1.268, 3.642, 14.694], [3.764, 0.728, 16.161], [-0.015, 2.909, 16.975], [1.246, 0.729, 17.047], [2.502, 2.909, 17.837], [-0.024, 1.468, 19.334], [-0.016, 4.35, 19.338], [2.496, 2.909, 20.829], [3.756, 0.729, 21.623], [-0.022, 2.908, 21.688], [1.238, 0.729, 22.52], [-1.283, 2.175, 23.976], [1.237, 3.642, 23.97]]}}], "notes_on_the_results": {"notes": ["the search could add or remove atoms at the chemical potentials given, as if from a reservoir, and the interface energy includes what that gained; had the two crystals been their only source, with pure elements left over, the same cells would give 2.91 J/m², or less if those elements reacted in turn"]}, "run_times": ["structure search with the learned potential PET-MAD (98 atoms): 836 s on 16 vCPUs (AMD EPYC).", "r²SCAN relaxation in our DFT code (98 atoms): 111 s on 16 vCPUs (AMD EPYC).", "r²SCAN single point in our DFT code (98 atoms): 186 s on 16 vCPUs (Intel Xeon)."]}